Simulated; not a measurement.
{"formula": "NbMoCr4", "space_group": "F-43m", "property": "relaxed structure and formation energy", "method": {"name": "r²SCAN", "program": "dft", "known_error": "On magnetic metals in our tests, it missed measured formation enthalpies by 0.08 eV per atom and volumes by 2% on average. Its competing phases and elements may have used any of our builds. Put on one zero, their energies agreed within 0.13 meV per atom in nine of ten, but about one magnetic run in fifty ended in another state."}, "notes": ["A learned potential took the relaxation's first steps, and DFT finished it. No distortion of lower symmetry was looked for, except any that an order of spins or orbitals brings, so the crystal may be unstable against one.", "The hull is built from a list of measured and predicted phases of these elements, in the same method. Most of those were relaxed by a learned potential and then loosely by DFT, which in a few left the potential's cell as it was.", "In our tests the cohesive energies of 22 transition metals missed by 0.4 eV per atom on average, and a compound carries its elements' errors in proportion.", "The states at the Fermi level are averaged over about 0.1 eV.", "The formation energy is relative to bcc Nb, bcc Mo and antiferromagnetic bcc Cr.", "Our list of phases has no other structure of this formula, so none was compared.", "r²SCAN puts the magnetic metals Cr, Fe and Co too low in energy beside many of their compounds, so one that has been made can seem unstable, most of all where that element is among its competing phases. In our tests, the formation energies of CoSb, Co₂P, Zr₂Co, HfCo₂, FeGe, FeSi and Cr₃Si lay about 0.1 to 0.2 eV per atom above measured ones, but those of Pt's alloys with Cr or Fe (CrPt₃, FePt, FePt₃ and Fe₃Pt) lay about as far below."], "caution": "Some of these results are doubtful; see the notes after them.", "structure": {"cell": {"a": 6.843}, "sites": [["Nb", "4a", 0, 0, 0], ["Mo", "4c", 0.25, 0.25, 0.25], ["Cr", "16e", 0.6249, 0.6249, 0.6249]], "relaxed_in": "r²SCAN", "before_relaxation": {"source": "a calculated one from the Alexandria database", "space_group": "F-43m", "cell": {"a": 6.883}, "sites": [["Nb", "4a", 0, 0, 0], ["Mo", "4c", 0.25, 0.25, 0.25], ["Cr", "16e", 0.6249, 0.6249, 0.6249]]}}, "values": {"formation_energy_eV_per_atom": 0.238, "energy_above_hull_meV_per_atom": 282, "cohesive_energy_eV_per_atom": 4.1, "band_gap_eV": 0.0, "states_at_fermi_level_per_eV_per_atom": 1.14, "unenhanced_sommerfeld_coefficient_mJ_per_K2_per_mol_of_atoms": 2.68, "density_g_per_cm3": 8.22, "volume_Å3_per_atom": 13.35, "magnetic_order": "ferromagnetic", "kind_of_order_is_decided_in_this_method": false, "net_moment_μB_per_formula_unit": 1.11, "dimensions_of_bonding": 3, "is_polar": false, "nearest_neighbours_Å": {"Cr–Cr": 2.42, "Mo–Cr": 2.84, "Nb–Cr": 2.84}, "neighbours": {"Nb": "12 Cr at 2.84 Å and 4 Mo at 2.96 Å", "Mo": "12 Cr at 2.84 Å and 4 Nb at 2.96 Å", "Cr": "6 Cr at 2.42 Å, 3 Mo at 2.84 Å and 3 Nb at 2.84 Å [icosahedron]"}, "lowest_mixture_of_other_formulas": [{"formula": "Cr", "share_of_atoms": 0.667}, {"formula": "NbMo", "space_group": "Pm-3m", "share_of_atoms": 0.333, "formation_energy_eV_per_atom": -0.13, "structure_is_from": "OQMD"}], "energy_above_that_mixture_meV_per_atom": 282}, "notes_on_the_results": {"notes": ["The magnetic order is undecided, since the lowest states are too close to rank with confidence. DFT often gives a metal weak moments that the real one lacks, so this one's may not be real."]}, "run_times": {"relaxation_and_ground_state": ["The learned potential PET-OMat, first guess at the structure, which DFT may not use (6 atoms): 9 s on 4 vCPUs (Intel Xeon).", "r²SCAN single point, 19 runs: from 6 s (6 atoms, 432 k-points, light settings) to 2.2 min (12 atoms, 216 k-points, spin-polarised, light settings) on 4 vCPUs, summing to 10 min.", "r²SCAN single point, 2 runs (12 atoms, 500 k-points, spin-polarised): 11 to 22 s each on 16 vCPUs.", "r²SCAN relaxation (6 atoms, 8×8×8 k-mesh, spin-polarised, 4 steps): 21 s on 4 vCPUs (Intel Xeon).", "r²SCAN relaxation, 4 runs (12 atoms, spin-polarised): from 21 s (256 k-points, 4 steps) to 73 s (216 k-points, 10 steps) on 16 vCPUs, summing to 3.1 min.", "r²SCAN single point with band energies (6 atoms, 10×10×10 k-mesh, bands at 108 k-points, spin-polarised): 38 s on 4 vCPUs (Intel Xeon).", "Together these used 1.7 vCPU-hours."]}}